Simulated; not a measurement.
{"formula": "Sm2Zn(SO4)2(TeO3)2", "space_group": "P-1", "property": "band gap", "method": {"name": "HSE06, without phonons or spin–orbit coupling, but for the values that name the coupling", "program": "our DFT code"}, "notes": ["Real 4f levels can lie within the gap, and absorb light below it.", "Coordinates of k are in the reciprocal axes of the conventional cell.", "The remaining notes are on the crystal's structure and ground state.", "Sm is calculated as trivalent, with its 4f electrons held in the core, so their moment and levels are left out. Its PAW file is pslibrary's, regenerated with an added f projector that was set by agreement with VASP.", "Sm's empty 4f level may really lie below the conduction band, and narrow the gap.", "The ground state's values with spin–orbit coupling are our DFT code's without it, plus the changes that VASP finds in r²SCAN, since our DFT code can't add it with our PAW files that hold 4f electrons in the core."], "values": {"band_gap_eV": 5.84, "gap_type": "indirect", "valence_top_at": "zone-boundary point k = (0, 0, 0.5)", "conduction_bottom_at": "zone-boundary point k = (0.5, −0.5, 0)", "least_direct_gap_eV": 5.96, "least_direct_gap_at": "zone-boundary point k = (0.5, 0, 0.5)", "band_gap_with_spin_orbit_eV": 5.8, "least_direct_gap_with_spin_orbit_eV": 5.92}, "structure": {"cell": {"a": 5.314, "b": 7.912, "c": 8.184, "alpha": 64.3, "beta": 73.12, "gamma": 85.99}, "sites": [["Sm", "2i", 0.0834, 0.2507, 0.5168], ["Zn", "1a", 0, 0, 0], ["Te", "2i", 0.4815, 0.7312, 0.1573], ["S", "2i", 0.2312, 0.7521, 0.7529], ["O", "2i", 0.0964, 0.5918, 0.7591], ["O", "2i", 0.1256, 0.774, 0.929], ["O", "2i", 0.1786, 0.9205, 0.5893], ["O", "2i", 0.2497, 0.9241, 0.1628], ["O", "2i", 0.2542, 0.5647, 0.3911], ["O", "2i", 0.2813, 0.1908, 0.7543], ["O", "2i", 0.4835, 0.2707, 0.281]], "relaxed_in": "r²SCAN", "starting_structure": "a calculated one from the Materials Project"}, "ground_state": {"method": "r²SCAN", "program": "our DFT code", "energy_above_hull_meV_per_atom": 0, "band_gap_eV": 4.6, "band_gap_with_spin_orbit_eV": 4.56, "magnetic_order_without_4f_moments": "none"}, "notes_on_the_results": {"notes": ["The gap with spin–orbit coupling is HSE06's, less the 0.04 eV that the coupling takes from the gap in VASP's r²SCAN on this structure. That is only an estimate. The least direct gap with it is estimated in the same way. The coupling can't be added in our DFT code, since our PAW files with 4f electrons in the core are only scalar-relativistic."], "on_the_method": {"known_error": "In our tests on crystals other than halides to which it gave 4 to 6 eV, HSE06 missed 14 measured band gaps by 0.4 eV on average, nearly always too narrow, and 28 edges of absorption by as much, either way."}}, "run_times": {"this_property": ["Our DFT code, HSE06 single point with band energies (21 atoms, 24 k-points, bands at 5 k-points): 2.2 min on 16 vCPUs (AMD EPYC)."]}}